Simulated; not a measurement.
{"series": "on bare Al(111): MoO₂Cl₂ dissociates at its bond to L", "what_changes": "which ligand L reacts", "about": "These values are gathered from the members' own records, and the series may have further members that aren't given here. A pair of members is compared in the methods that have both. The methods disagree on it if two put it in opposite orders, each by more than any stated margin, and it's otherwise too close to tell if one is within that margin. Signs are counted likewise. A percentage is null where the mean size is within the margin. Agreement between methods doesn't show that they're right.", "quantities": [{"quantity": "the reaction energy, in eV", "methods_and_checks": ["Plane-wave PAW DFT on slabs in the DFT code, with no zero-point terms. A learned potential proposed the structures, r²SCAN+rVV10 converged them, and any other method is a single point on those. This sort of step missed our check against measurements. Against 10 barriers from the gas to the dissociation of H₂, CH₄ and NH₃ on elemental metals, derived from experiments, r²SCAN+rVV10 was off by 0.34 eV on average (55% of their mean size), and too low in 9. Of 24 differences over 0.3 eV between those cases, r²SCAN+rVV10 had the right sign in 24, and was off by 0.26 eV (35%) on average. Most of the references are for a rigid face, where ours relaxes. That of H₂ on Ru is on the way in from the gas, where ours is a later saddle. No precursor was checked. RPBE has no dispersion term, so can put a state that dispersion binds, as it does a large adsorbed molecule, far too high. The methods' agreement is therefore also counted without it."], "members": [{"member": "Cl", "note": "Its own record lists a doubt.", "r²SCAN+rVV10": -2.32, "rev-vdW-DF2": -2.16, "RPBE": -0.85}, {"member": "O", "note": "Its own record lists a doubt.", "r²SCAN+rVV10": -3.88, "rev-vdW-DF2": -3.63, "RPBE": -2.09}], "agreement": {"margin": 0.03, "all methods but RPBE": {"on_each_member's_sign": {"agree": 2, "disagree": 0}, "on_each_pair's_order": {"agree": 1, "disagree": 0}}, "all methods": {"on_each_member's_sign": {"agree": 2, "disagree": 0}, "on_each_pair's_order": {"agree": 1, "disagree": 0}}, "rev-vdW-DF2 against r²SCAN+rVV10": {"on_each_member's_sign": {"agree": 2, "disagree": 0}, "on_each_pair's_order": {"agree": 1, "disagree": 0}, "mean_difference": 0.205, "mean_absolute_difference_as_percent_of_the_mean_size": 6.6, "mean_absolute_difference_in_changes_between_members_as_percent_of_their_mean_size": 5.8}, "RPBE against r²SCAN+rVV10": {"on_each_member's_sign": {"agree": 2, "disagree": 0}, "on_each_pair's_order": {"agree": 1, "disagree": 0}, "mean_difference": 1.63, "mean_absolute_difference_as_percent_of_the_mean_size": 52.6, "mean_absolute_difference_in_changes_between_members_as_percent_of_their_mean_size": 20.5}}}]}